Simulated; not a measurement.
{"formula": "SrCaCuAu", "space_group": "Amm2", "property": "electric field gradients and quadrupole couplings", "method": {"name": "r²SCAN", "program": "dft", "known_error": "These runs use's own PAW data, which differ from the ground state's."}, "notes": ["The gradients are for atoms at rest. Vzz is the tensor's principal value of largest size. A coupling is the size of eQVzz/h, for the isotope's tabulated quadrupole moment Q (Stone, IAEA, INDC(NDS)-0833, 2021).", "Spin–orbit coupling is left out, which can move the gradients at and beside Au. In our tests it moved some heavy elements' by next to nothing, and Bi's in Bi₂Se₃ by over half."], "caution": "Some of these results are doubtful; see the notes after them.", "structure": {"cell": {"a": 4.474, "b": 4.292, "c": 11.114}, "sites": [["Sr", "2a", 0, 0, 0], ["Ca", "2b", 0.5, 0, 0.2832], ["Cu", "2a", 0, 0, 0.7103], ["Au", "2b", 0.5, 0, 0.5835]], "relaxed_in": "r²SCAN", "starting_structure": "a calculated one from the Alexandria database"}, "values": {"sites": {"Sr": {"Vzz_1e21_V_per_m2": -1.97, "asymmetry": 0.95, "isotope": "87Sr", "quadrupole_coupling_size_MHz": 14.5, "highest_NQR_line_MHz": 2.24}, "Ca": {"Vzz_1e21_V_per_m2": -0.91, "asymmetry": 0.23, "isotope": "43Ca", "quadrupole_coupling_size_MHz": 0.894, "highest_NQR_line_MHz": 0.19}, "Cu": {"Vzz_1e21_V_per_m2": -3.89, "asymmetry": 0.25, "isotope": "63Cu", "quadrupole_coupling_size_MHz": 20.7, "highest_NQR_line_MHz": 10.4}, "Au": {"Vzz_1e21_V_per_m2": 20.9, "asymmetry": 0.06, "Vzz_axis": "along b", "isotope": "197Au", "quadrupole_coupling_size_MHz": 276, "highest_NQR_line_MHz": 138}}}, "ground_state": {"method": "r²SCAN", "program": "dft", "energy_above_hull_meV_per_atom": 40, "magnetic_order": "none"}, "notes_on_the_results": {"notes": ["By Löwdin's projections in the DFT code, Au's d orbitals hold 9.70 electrons, and dxy + dx²−y² − (dxz + dyz)/2 − dz² is 0.00, with z along the axis of Vzz. These counts move charge from anions to cations, so they compare only between sites with like neighbours, and to about 0.03 electron. A positive imbalance makes Vzz more positive, but uneven p orbitals, which aren't counted, often outweigh it.", "The gradient at Au is less sure than the known error says. Those of linear gold(I) were 11 to 38% too small, and those of square-planar gold(III) up to 1.9 mm/s off, most of all where the measured one is near zero.", "At Sr, Ca and Cu, a coarser mesh of k-points may change the gradient by up to a quarter, or by 0.04 × 10²¹ V/m² where it is small.", "Where the asymmetry is near 1, Vzz's sign and axis say little."]}, "run_times": {"this_property": ["r²SCAN single point with electric field gradients (4 atoms, 9,438 k-points): 3.1 min on 4 vCPUs (Intel Xeon).", "r²SCAN single point with electric field gradients on a coarser k-mesh as a check (4 atoms, 3,900 k-points): 87 s on 4 vCPUs (Intel Xeon).", "r²SCAN single point (4 atoms, 1,944 k-points): 54 s on 4 vCPUs (AMD EPYC).", "Together these used 22 vCPU-minutes."]}}